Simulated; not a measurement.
{"formula": "LiBaLuSe3", "space_group": "Cmcm", "property": "refractive index and optical absorption", "method": {"name": "r²SCAN+rVV10 by independent particles, moved to HSE06's gap, without excitons, local fields, phonons or spin–orbit coupling", "program": "dft", "known_error": "In our tests on 54 crystals with direct gaps over 1.2 eV, it missed the refractive index measured below the gap by 3% on average, while Abbe numbers were about a quarter too high, and absorption near the edge was often only half the measured."}, "notes": ["The onsets share the error of HSE06's gap. In our tests on 150 semiconductors to which it gave 1 to 4 eV, HSE06 missed the measured gap by 0.3 eV on average, and was up to about 1 eV too narrow in ionic ones.", "Coordinates of k are in the reciprocal axes of the conventional cell.", "The remaining notes are on the crystal's structure and ground state.", "The gap in r²SCAN+rVV10 is typically 20 to 30% too narrow, by our tests."], "caution": "Some of these results are doubtful; see the notes after them.", "values": {"refractive_index_at_long_wavelengths": 2.41, "electronic_permittivity": 5.79, "refractive_index_at_589_nm": 2.55, "refractive_index_at_589_nm_by_polarisation": {"along a": 2.6, "along b": 2.51, "along c": 2.54}, "birefringence_at_long_wavelengths": 0.059, "birefringence_at_589_nm": 0.086, "abbe_number": null, "onset_of_direct_absorption_at_1_per_μm_eV": 2.88, "onset_above_band_gap_eV": 0.64, "onset_of_direct_absorption_at_10_per_μm_eV": 4.0, "direct_absorption_at_589_nm_per_μm": 0, "efficiency_of_an_ideal_solar_cell_0.5_μm_thick_by_direct_absorption_percent": 4.8}, "structure": {"cell": {"a": 4.183, "b": 13.866, "c": 10.485}, "sites": [["Li", "4c", 0, 0.4698, 0.25], ["Ba", "4c", 0, 0.7463, 0.25], ["Lu", "4a", 0, 0, 0], ["Se", "4c", 0, 0.0668, 0.25], ["Se", "8f", 0, 0.3678, 0.0551]], "relaxed_in": "r²SCAN+rVV10", "starting_structure": "a calculated one, made by putting other elements into a structure from the Materials Project or the Crystallography Open Database and relaxing it with the learned potential PET-OMat"}, "ground_state": {"method": "r²SCAN+rVV10", "program": "dft", "energy_above_hull_meV_per_atom": 0, "magnetic_order": "none"}, "notes_on_the_results": {"notes": ["Every transition is moved up by 0.46 eV, which makes the least direct gap 2.45 eV, as in HSE06. The band gap in HSE06 is 2.24 eV, and without phonons nothing is absorbed between the two.", "The transition across r²SCAN+rVV10's least direct gap, at the zone-boundary point k = (0, 1, 0), is weak: its Kane energy 2|p|²/m is 0.07 eV, as a mean over polarisations (0.00 along a, 0.00 along b and 0.21 along c). The first transition at that point whose mean Kane energy is 1 eV or more lies 1.01 eV higher.", "Direct absorption that is under 1 per μm, but can still matter in a thick piece, begins at the least direct gap of 2.45 eV.", "Some polarisation reaches 1 per μm at 2.83 eV, and at 3.16 eV all of them do, a spread of 0.33 eV. By axis, it is first reached at 2.83 eV along a, 3.16 eV along b and 3.14 eV along c.", "Up to 9 eV, the mean ε₂, smoothed by 0.1 eV, has peaks of 10 at 4.9 eV and 9.4 at 6.4 eV.", "The mean index rises by 0.1269 from 656 to 486 nm, for an Abbe number of 12.2, which doesn't count, since the crystal absorbs at or near those wavelengths.", "Sunlight (AM1.5G) offers 10.0 mA/cm² above the band gap of 2.24 eV, of which a film 500 nm thick on a mirror, with no reflection at its front, absorbs 2.7 by direct transitions. With only the radiative loss of a perfect absorber with that gap, a film's efficiency would be 4.8%.", "Spin–orbit coupling, which is left out, narrows the least direct gap by 0.05 eV, and may move the onsets by as much."]}, "run_times": {"this_property": ["HSE06 single point (12 atoms, 48 k-points): 16 s on 16 vCPUs (AMD EPYC).", "r²SCAN+rVV10 single point with independent-particle optics (12 atoms, 81 k-points, 162 bands, k·p interpolation between the k-points): 2.1 min on 4 vCPUs (Intel Xeon).", "r²SCAN+rVV10 single point with independent-particle optics (12 atoms, 81 k-points, 1 k-point for the optics, 42 empty bands): 54 s on 4 vCPUs (Intel Xeon).", "Together these used 16 vCPU-minutes."]}}